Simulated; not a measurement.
{"subject": "Segregation of Cu in place of Si to the coincidence interface of tetragonal WSi2(110) with Si-terminated 3C-SiC(111)", "series": ["Guests in place of Si at the coincidence interface of tetragonal WSi2(110) with Si-terminated 3C-SiC(111), in which the guest changes", "Cu in place of Si at the interfaces of WSi2 (C11b), in which the other material or the faces that meet changes"], "method": "Plane-wave PAW r²SCAN, at a cutoff of 450 eV, with no spin–orbit coupling, zero-point energy or entropy. The periodic cell has 144 sites and one guest for every 0.71 nm² of the interface, 9.0 Å from its images. Its size is fixed, and its second interface, whose atoms are held, is 13.6 Å away across the WSi2. The learned potential PET-MAD proposed forms at the interface from 63 starts. r²SCAN relaxed 7 of those forms, mostly the likeliest to be lowest. The perfect crystal, in a cell of 81 sites, was searched likewise. Throughout, the perfect crystal included, the guest replaces one Si atom. It may prefer another sort of site, which isn't compared here. A guest beside a vacancy wasn't tried, and a large one may lie lower there. Nor was it tried on the sites of the SiC or inside that, where it may lie lower. Relaxations ran to 0.015 eV/Å, looser than the program's default, on 6 k-points with a Gaussian smearing of 0.25 eV. Each energy is a single point on 35 k-points, at a smearing of 0.15 eV, with a search for lower electronic states, extrapolated to no smearing. In those the program solves a few k-points and interpolates to the rest, which isn't its default, and the search's trials take a coarser mesh. The other cells' meshes are about as dense. The other methods are such single points on r²SCAN's lowest structures, scaled to their own volume of WSi2: PBEsol (390 eV, lengths × 0.9988) and RPBE (390 eV, lengths × 1.011). Neighbours are an element's atoms up to 1.25 times as far as its nearest. A segregation energy is a form's energy less that of the guest's lowest form in the perfect crystal, so a negative one means that the interface binds it. The perfect crystal's lowest form was also relaxed in r²SCAN in a cell of 432 sites. That changes its lowest energy by -0.34 eV in r²SCAN, -0.28 eV in PBEsol and -0.27 eV in RPBE, and the segregation energies count from there. Whether the guest would dissolve or precipitate isn't tested.", "known_errors": "In our tests on 6 cases at interfaces, twice the area moved the lowest segregation energy by 0.04 eV on average (8% of the mean size, and at most 0.11 eV), and the change in the work of separation by 0.07 eV on average (8% of the mean size, and at most 0.18 eV). Harder searches on other potentials found a form over 0.05 eV lower, in the bulk or at the interface, in none of 20 random cases, and on the faces in 4 of 20. None of those tests had a compound wire or SiO2. In MoSi2 and WSi2 a defect's energy can converge slowly with the cell's size. So a weak binding's sign may differ at a lower coverage. ", "lab_check": "Too few measurements could be compared to pass or fail our segregation energies at interfaces. Against the only one, a loosely measured enthalpy at Al's interface with Al₂O₃, r²SCAN bound the guest too weakly, by 57% of the measured size.", "clean_interface": {"method": "r²SCAN", "surface_cells_of_wire_and_partner": [4, 9], "angle_between_their_shortest_lattice_vectors_deg": 0.2, "wire_strain_percent": 0, "partner_principal_strains_percent": [-1.7, -2.5], "wire_thickness_A": 13.6, "partner_thickness_A": 10.5, "wire_atoms_in_a_full_layer": 12, "wire_atoms_added_at_the_interface": 0, "wires_outer_layers": [{"atoms": 12, "spacing_from_the_partners_first_layer_A": 2.44}], "pairs_across_the_interface": {"Si-C": {"shortest_A": 3.12}, "Si-Si": {"shortest_A": 2.34, "within_2.66_A": {"pairs_per_nm2": 2.8, "mean_A": 2.35}}, "W-C": {"shortest_A": 3.35}, "W-Si": {"shortest_A": 2.52, "within_3.28_A": {"pairs_per_nm2": 9.9, "mean_A": 2.79}}}, "work_of_separation_J_m2": 3.45, "work_of_parting_one_layer_within_the_wire_J_m2": 3.96, "found_by": "learned potentials' searches over translations and the number of the wire's formula units, with the lowest forms relaxed in r²SCAN. The orientation and termination were chosen, and the interface was kept sharp."}, "in_the_perfect_crystal": [{"form": "in place of Si", "r²SCAN": {"site_without_the_guest": {"neighbours": "9 Si at a mean 2.88 Å and 5 W at a mean 2.61 Å", "Voronoi_volume_A3": 13.4}, "guest_to_neighbours_A": {"Si": [2.51, 2.52, 2.52, 2.52, 2.52], "W": [2.65, 2.7, 2.7, 2.7, 2.7]}, "guest_Voronoi_volume_A3": 13.1, "largest_move_of_the_host_A": 0.1, "guest_Bader_charge_e": -0.18, "guest_Hirshfeld_moment_muB": 0.0}, "PBEsol": {"guest_Hirshfeld_moment_muB": 0.0}, "RPBE": {"guest_Hirshfeld_moment_muB": 0.0}}], "at_the_interface": [{"form": "in place of Si, 1.0 Å from the plane (the roomiest site)", "such_places_per_nm2": 1.41, "r²SCAN": {"site_without_the_guest": {"neighbours": "5 Si at a mean 2.61 Å and 4 W at a mean 2.68 Å", "Voronoi_volume_A3": 14.8}, "guest_to_neighbours_A": {"Si": [2.37, 2.58, 2.61, 2.61, 2.7], "W": [2.63, 2.63, 2.65, 2.85]}, "guest_Voronoi_volume_A3": 14.6, "largest_move_of_the_host_A": 0.09, "guest_Bader_charge_e": -0.25, "guest_Hirshfeld_moment_muB": 0.0, "segregation_energy_eV": 0.14}, "PBEsol": {"guest_Hirshfeld_moment_muB": 0.0}, "RPBE": {"guest_Hirshfeld_moment_muB": 0.0}}, {"form": "in place of Si, 1.2 Å from the plane", "such_places_per_nm2": 1.41, "r²SCAN": {"site_without_the_guest": {"neighbours": "4 W at a mean 2.62 Å, 8 Si at a mean 2.83 Å and 3 C at a mean 3.60 Å", "Voronoi_volume_A3": 14.5}, "guest_to_neighbours_A": {"Si": [2.52, 2.52, 2.56, 2.7, 2.71, 2.75], "W": [2.66, 2.73, 2.73, 2.82], "C": [3.09, 3.58, 3.59]}, "guest_Voronoi_volume_A3": 14.3, "largest_move_of_the_host_A": 0.16, "guest_Bader_charge_e": -0.04, "guest_Hirshfeld_moment_muB": 0.0, "segregation_energy_eV": 0.51}}, {"form": "in place of Si, 1.2 Å from the plane", "such_places_per_nm2": 2.82, "r²SCAN": {"site_without_the_guest": {"neighbours": "8 Si at a mean 2.82 Å, 4 W at a mean 2.62 Å and 1 C at a mean 3.15 Å", "Voronoi_volume_A3": 14.3}, "guest_to_neighbours_A": {"Si": [2.46, 2.54, 2.58, 2.63, 2.73, 2.75], "W": [2.68, 2.7, 2.73, 2.86], "C": [2.92]}, "guest_Voronoi_volume_A3": 14.3, "largest_move_of_the_host_A": 0.17, "guest_Bader_charge_e": -0.04, "guest_Hirshfeld_moment_muB": 0.0, "segregation_energy_eV": 0.51}}, {"form": "in place of Si, 1.2 Å from the plane", "such_places_per_nm2": 2.82, "r²SCAN": {"site_without_the_guest": {"neighbours": "7 Si at a mean 2.77 Å, 4 W at a mean 2.62 Å and 3 C at a mean 3.60 Å", "Voronoi_volume_A3": 14.4}, "guest_to_neighbours_A": {"Si": [2.51, 2.55, 2.6, 2.6, 2.71, 2.73], "W": [2.68, 2.7, 2.72, 2.88], "C": [3.05, 3.53, 3.62]}, "guest_Voronoi_volume_A3": 14.3, "largest_move_of_the_host_A": 0.19, "guest_Bader_charge_e": -0.07, "guest_Hirshfeld_moment_muB": 0.0, "segregation_energy_eV": 0.6}}, {"form": "in place of Si, 1.2 Å from the plane", "such_places_per_nm2": 1.41, "r²SCAN": {"site_without_the_guest": {"neighbours": "8 Si at a mean 2.83 Å, 4 W at a mean 2.61 Å and 1 C at a mean 3.12 Å", "Voronoi_volume_A3": 14.3}, "guest_to_neighbours_A": {"Si": [2.53, 2.54, 2.54, 2.68, 2.69, 2.78], "W": [2.7, 2.7, 2.7, 2.84], "C": [2.9]}, "guest_Voronoi_volume_A3": 14.3, "largest_move_of_the_host_A": 0.11, "guest_Bader_charge_e": -0.02, "guest_Hirshfeld_moment_muB": 0.0, "segregation_energy_eV": 0.62}}, {"form": "in place of Si, 1.0 Å from the plane", "such_places_per_nm2": 1.41, "r²SCAN": {"site_without_the_guest": {"neighbours": "5 Si at a mean 2.60 Å and 4 W at a mean 2.66 Å", "Voronoi_volume_A3": 14.5}, "guest_to_neighbours_A": {"Si": [2.32, 2.58, 2.64, 2.64, 2.66], "W": [2.61, 2.61, 2.64, 2.8]}, "guest_Voronoi_volume_A3": 14.2, "largest_move_of_the_host_A": 0.09, "guest_Bader_charge_e": -0.29, "guest_Hirshfeld_moment_muB": 0.0, "segregation_energy_eV": 0.79}}, {"form": "in place of Si, 3.5 Å from the plane (the tightest site)", "such_places_per_nm2": 1.41, "r²SCAN": {"site_without_the_guest": {"neighbours": "5 W at a mean 2.59 Å and 9 Si at a mean 2.88 Å", "Voronoi_volume_A3": 13.2}, "guest_to_neighbours_A": {"Si": [2.43, 2.52, 2.52, 2.58, 2.63], "W": [2.57, 2.61, 2.65, 2.71, 2.71]}, "guest_Voronoi_volume_A3": 13.0, "largest_move_of_the_host_A": 0.1, "guest_Bader_charge_e": -0.2, "guest_Hirshfeld_moment_muB": 0.0, "segregation_energy_eV": 1.17}}], "lowest_form": {"segregation_energy_eV": {"r²SCAN": 0.14, "PBEsol": 0.17, "RPBE": 0.23}, "agreement": "The methods agree on the sign. In r²SCAN, PBEsol and RPBE the guest prefers the bulk. They span 0.09 eV, or 39% of the largest."}, "cohesion": {"method": "The cell is parted between its two materials by 13 Å of vacuum, with a dipole correction, and relaxed. The change in the work of separation is the guest's energy on the faces less that in its lowest form at the interface (Rice and Wang's measure), so a positive one strengthens it and a negative one embrittles it. This is ideal brittle parting, with no plasticity, and it matters only as far as the guest gathers there. r²SCAN relaxed 3 of the potential's forms on the faces. The two materials stay joined at the cell's second interface.", "lab_check": "This sort missed its lab check, of the sign of a guest's effect on adhesion. With the guest in the lowest form that counted on either face, r²SCAN (in some cases r²SCAN+rVV10) had the right sign in 12 of 13 cases where it lowers a measured adhesion, and in 6 of 11 where it raises one (3 of 11 before we found values on oxides' faces unsound, and stopped counting them). With the guest kept on the wire's face those were 9 of 13 and 9 of 11. Most of the measurements are loose, and a bare face can be far more reactive than a real one.", "doubts": ["Some of these results are doubtful; see the notes after them."], "with_the_guest_on_the_face_of_the_wire": {"form": "in place of Si, 0.2 Å beyond the outermost plane of the face of WSi2", "r²SCAN": {"site_without_the_guest": {"neighbours": "4 Si at a mean 2.62 Å and 4 W at a mean 2.62 Å"}, "guest_to_neighbours_A": {"Si": [2.49, 2.64, 2.64, 2.77], "W": [2.64, 2.67, 2.67, 2.88]}, "largest_move_of_the_host_A": 0.06, "guest_Bader_charge_e": -0.04, "guest_Hirshfeld_moment_muB": 0.0, "change_in_work_function_eV": 0.06, "segregation_energy_eV": -0.43}, "PBEsol": {"guest_Hirshfeld_moment_muB": 0.0}, "RPBE": {"guest_Hirshfeld_moment_muB": 0.0}, "change_in_work_of_separation_eV_per_guest": {"r²SCAN": -0.57, "PBEsol": -0.56, "RPBE": -0.69}, "at_this_coverage": {"r²SCAN": {"J_m2": -0.13, "percent_of_the_clean_work": -3.7}}, "agreement": "The methods agree on the sign. In r²SCAN, PBEsol and RPBE it lowers the work of separation of the interface. They span 0.13 eV, or 19% of the largest."}, "with_the_guest_on_the_face_of_the_other_material": {"form": "1.8 Å beyond the outermost plane of the face of SiC, with one Si site left empty on the other face", "r²SCAN": {"site_without_the_guest": {"neighbours": "4 Si at a mean 2.62 Å and 4 W at a mean 2.62 Å"}, "guest_to_neighbours_A": {"Si": [2.4, 2.41, 2.42], "C": [3.0, 3.01, 3.01]}, "largest_move_of_the_host_A": 0.07, "guest_Bader_charge_e": -0.15, "guest_Hirshfeld_moment_muB": 0.49, "change_in_work_function_eV": -0.54, "segregation_energy_eV": 0.64}, "PBEsol": {"guest_Hirshfeld_moment_muB": 0.5}, "RPBE": {"guest_Hirshfeld_moment_muB": 0.48}, "change_in_work_of_separation_eV_per_guest": {"r²SCAN": 0.5, "PBEsol": 0.48}, "at_this_coverage": {"r²SCAN": {"J_m2": 0.11, "percent_of_the_clean_work": 3.3}}}, "notes_on_the_results": {"doubts": ["In r²SCAN, PBEsol and RPBE, on the faces, the cell without the guest is magnetic, and the guest can change its moments."]}}, "structure": {"about": "The lowest form at the interface, relaxed in r²SCAN, in Å, from the guest outwards. The interface is normal to z.", "cell": [[9.029, 0.0, 0.0], [4.459, 7.851, 0.0], [-0.456, -0.265, 24.148]], "atoms": "Cu 0.00 0.00 0.00; Si 0.07 0.04 2.37; Si 2.22 1.29 -0.31; Si 0.01 -2.59 -0.30; Si -2.25 1.29 -0.29; W 2.28 -1.29 -0.18; W 0.00 2.62 -0.18; W -2.28 -1.32 -0.24; Si -1.11 -0.64 -2.37; W 1.13 0.66 -2.53; Si 1.15 -1.94 -2.46; Si -1.12 1.96 -2.46; C -1.45 -0.84 2.93; C 1.55 -0.85 3.00; C 0.03 1.77 3.00; Si -1.48 -2.55 2.20; Si -2.95 -0.03 2.20; Si 3.02 -0.05 2.21; Si 1.44 2.66 2.21; Si 1.63 -2.54 2.24; Si -1.40 2.68 2.24; Si 3.39 -0.66 -2.43; Si 1.10 3.27 -2.43; W -1.11 -3.27 -2.53; W -3.39 0.66 -2.53; C 0.07 -3.44 2.79; C -2.96 1.77 2.79; C 3.01 1.75 2.77; Si 4.52 0.07 -0.19; Si 2.29 3.90 -0.19; Si -3.35 -1.95 -2.42; Si 3.36 1.96 -2.53; Si 0.01 0.00 -4.75; Si -1.46 -0.85 4.82; Si 1.55 -0.85 4.86; Si 0.03 1.77 4.86; Si -4.49 -2.61 -0.03; W 4.50 2.62 -0.41; C -2.94 -3.47 2.91; C -4.47 -0.84 2.91; W -2.24 -1.30 -4.76; Si 0.02 -2.61 -4.75; Si -2.26 1.31 -4.75; Si 2.24 1.31 -4.76; W 2.28 -1.31 -4.76; W -0.01 2.62 -4.76; Si -4.45 -2.59 2.31; Si 4.54 2.64 2.10; C 0.05 -1.74 5.44; C -1.49 0.90 5.44; C 1.55 0.90 5.44; Si 0.07 -3.46 4.73; Si -2.97 1.77 4.73; Si 3.02 1.76 4.70; C -2.97 -1.73 5.42; C 3.06 -1.73 5.47; C 0.01 3.52 5.47; Si 4.53 0.00 -4.76; Si 2.24 3.93 -4.76; Si -2.95 -3.47 4.79; Si -4.48 -0.85 4.79; W -5.61 -3.27 -2.46; Si 5.64 3.28 -2.51; Si -4.49 -2.61 -4.72; W 4.50 2.62 -4.78; C 4.54 0.91 5.37; C 3.03 3.50 5.37; Si -1.12 -0.65 -7.02; W 1.13 0.66 -7.02; Si 1.16 -1.95 -7.03; Si -1.12 1.97 -7.03; C -5.94 -3.46 2.95; Si 0.04 -1.73 7.32; Si -1.49 0.89 7.32; Si 1.54 0.90 7.31; Si 6.71 3.91 -0.18; W -1.10 -3.27 -7.02; W -3.38 0.66 -7.02; Si 3.39 -0.65 -7.03; Si 1.11 3.27 -7.03; C 0.04 0.02 7.94; Si -3.35 -1.95 -7.02; Si 3.38 1.97 -7.04; Si -2.98 -1.73 7.30; Si 3.05 -1.74 7.36; Si -0.01 3.51 7.36; Si -5.96 -3.47 4.82; C -1.47 -2.61 7.90; C -3.00 0.01 7.90; C 3.04 0.01 7.94; C 1.51 2.64 7.94; C 1.53 -2.60 8.01; C -1.51 2.62 8.01; Si 4.53 0.90 7.27; Si 3.02 3.50 7.27; C 6.02 3.51 5.41; Si 6.76 3.94 -4.74; Si 0.03 0.02 -9.36; C 4.52 2.63 7.93; C -4.47 -2.60 8.01; W -5.61 -3.26 -6.99; Si 5.62 3.27 -7.03; W -2.23 -1.30 -9.25; W 2.28 -1.30 -9.26; W 0.00 2.63 -9.26; Si 0.01 -2.60 -9.31; Si -2.26 1.29 -9.31; Si 2.25 1.31 -9.37; Si 0.05 0.03 9.82; Si 6.02 3.51 7.33; Si -1.48 -2.61 9.77; Si -3.00 0.01 9.77; Si 3.05 0.01 9.82; Si 1.51 2.64 9.82; Si 4.53 0.03 -9.33; Si 2.26 3.93 -9.33; Si 1.53 -2.62 9.94; Si -1.52 2.63 9.94; C -1.48 -0.86 10.31; Si -4.47 -2.60 -9.25; W 4.51 2.62 -9.27; C 1.54 -0.82 10.57; C 0.04 1.75 10.57; C 3.00 1.74 10.38; C -0.04 -3.50 10.51; C -3.06 1.70 10.51; Si 4.50 2.62 9.82; Si -4.48 -2.61 9.93; C -2.92 -3.48 10.51; C -4.46 -0.82 10.51; W 1.15 0.67 -11.54; Si 1.14 -1.97 -11.51; Si -1.15 1.97 -11.51; Si -1.08 -0.63 -11.96; W -1.09 -3.24 -11.57; W -3.36 0.65 -11.57; Si -3.32 -1.93 -11.47; Si 6.76 3.93 -9.25; Si 3.39 -0.68 -11.61; Si 1.09 3.29 -11.61; Si 3.41 1.98 -11.89; C -5.99 -3.49 10.52; W -5.59 -3.25 -11.40; Si 5.65 3.29 -11.51"}, "run_times": ["relaxations with the learned potential PET-MAD, which propose the guest's sites, 3 runs (81 to 144 atoms): 65 to 256 s each on 16 vCPUs (AMD EPYC, Intel Xeon).", "r²SCAN relaxation, 17 runs (81 to 144 atoms): 51 to 1,054 s each on 8 vCPUs (AMD EPYC, AMD EPYC 9755, Intel Xeon).", "r²SCAN single point, with a search for lower electronic states, in the DFT code, 4 runs (81 atoms): 245 to 402 s each on 8 vCPUs (AMD EPYC, Intel Xeon).", "PBEsol stresses of the perfect crystal, for its lattice, in the DFT code (3 atoms): 22 s on 16 vCPUs (AMD EPYC).", "PBEsol single point, with a search for lower electronic states, in the DFT code, 4 runs (81 atoms): 102 to 219 s each on 8 vCPUs (AMD EPYC, Intel Xeon).", "RPBE stresses of the perfect crystal, for its lattice, in the DFT code (3 atoms): 25 s on 16 vCPUs (AMD EPYC).", "RPBE single point, with a search for lower electronic states, in the DFT code, 4 runs (81 atoms): 131 to 335 s each on 8 vCPUs (AMD EPYC, Intel Xeon, Intel Xeon Platinum 8259CL).", "r²SCAN single point, with a search for lower electronic states, in the DFT code, 8 runs (144 atoms): 305 to 899 s each on 16 vCPUs (AMD EPYC, AMD EPYC 9755, Intel Xeon).", "PBEsol single point, with a search for lower electronic states, in the DFT code, 5 runs (144 atoms): 149 to 691 s each on 16 vCPUs (AMD EPYC, Intel Xeon).", "RPBE single point, with a search for lower electronic states, in the DFT code, 5 runs (144 atoms): 186 to 1,946 s each on 16 vCPUs (AMD EPYC, AMD EPYC 9755, Intel Xeon).", "r²SCAN single point, with a search for lower electronic states, in the DFT code, in which at least one calculation stopped for want of memory, 3 runs: 202 to 296 s each on 16 vCPUs (AMD EPYC, Intel Xeon).", "r²SCAN single point, with a search for lower electronic states, in the DFT code, 3 runs (144 atoms): 555 to 2,082 s each on 32 vCPUs (AMD EPYC, Intel Xeon).", "r²SCAN relaxation (432 atoms): 16 s on one H100.", "r²SCAN single point, with a search for lower electronic states, in the DFT code, 2 runs (432 atoms): 49 to 64 s each on one H100.", "PBEsol single point, with a search for lower electronic states, in the DFT code, 2 runs (432 atoms): 25 to 33 s each on one H100.", "RPBE single point, with a search for lower electronic states, in the DFT code, 2 runs (432 atoms): 29 to 37 s each on one H100."]}